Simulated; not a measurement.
{"formula": "C21H14BrClN2", "space_group": "P-1", "property": "point defect", "of": {"defect": "S on Cl's site"}, "method": {"name": "r²SCAN+rVV10 supercell at one k-point, searched from several starting structures in PBEsol, corrected for its size, and set against HSE06's band edges", "program": "VASP 6.6.1, with our DFT code for the band edges and the permittivity, our DFT code for the search for higher spins, and pydefect 0.10.1 for the correction", "known_error": "Twenty-four acceptors' levels were 0.26 eV from measured ones on average, and mostly too deep; formation energies were 0.5 eV off for Schottky and Frenkel pairs, nearly all in halides, and a like calculation of neutral oxygen vacancies was 0.8 eV off."}, "notes": ["Charges from +1 to −1 were calculated, in a supercell of 156 atoms whose images lie 10.3 Å apart. There, at one mean-value k-point, away from Γ, VASP relaxed nine defect structures with PBEsol, and then, with r²SCAN+rVV10, the best at each charge that the defect held. A relaxation stops, often at its first step in the second functional, once it is predicted to gain under 4 meV more in the first or 8 meV in the second, and that gain is counted. One that runs out of steps may have up to 50 meV left. The size correction (after Kumagai and Oba) uses a static permittivity of 2.6 to 4.2 by axis.", "The remaining notes are on the crystal's structure and ground state.", "In a crystal of molecules, the gap in r²SCAN+rVV10 was typically 35 to 45% narrower than by G₀W₀ in our tests."], "caution": "Some of these results are doubtful; see the notes after them.", "structure": {"cell": {"a": 5.809, "b": 8.802, "c": 16.182, "alpha": 85.43, "beta": 85.9, "gamma": 87.03}, "sites": [["C", "2i", 0.0049, 0.2645, 0.3325], ["C", "2i", 0.026, 0.6347, 0.2248], ["C", "2i", 0.0442, 0.0752, 0.851], ["C", "2i", 0.0648, 0.6368, 0.7327], ["C", "2i", 0.1664, 0.8447, 0.1353], ["C", "2i", 0.1757, 0.3395, 0.3689], ["C", "2i", 0.1865, 0.2877, 0.762], ["C", "2i", 0.19, 0.6022, 0.8778], ["C", "2i", 0.2029, 0.6991, 0.1734], ["C", "2i", 0.2205, 0.142, 0.8], ["C", "2i", 0.2253, 0.6608, 0.7952], ["C", "2i", 0.2276, 0.1691, 0.4968], ["C", "2i", 0.3092, 0.2844, 0.4392], ["C", "2i", 0.3352, 0.6365, 0.9375], ["C", "2i", 0.3536, 0.1161, 0.5635], ["C", "2i", 0.352, 0.7053, 0.4825], ["C", "2i", 0.413, 0.7529, 0.7735], ["C", "2i", 0.4392, 0.2132, 0.1676], ["C", "2i", 0.4362, 0.8213, 0.4272], ["C", "2i", 0.4813, 0.2709, 0.0858], ["C", "2i", 0.4795, 0.6538, 0.5493], ["H", "2i", 0.0509, 0.8496, 0.6519], ["H", "2i", 0.0446, 0.5322, 0.8965], ["H", "2i", 0.0719, 0.9614, 0.8807], ["H", "2i", 0.0626, 0.1214, 0.4896], ["H", "2i", 0.1906, 0.6555, 0.4728], ["H", "2i", 0.3028, 0.8957, 0.0947], ["H", "2i", 0.3031, 0.5937, 1.0017], ["H", "2i", 0.322, 0.3402, 0.7215], ["H", "2i", 0.2911, 0.0265, 0.6079], ["H", "2i", 0.2942, 0.1422, 0.1853], ["H", "2i", 0.3671, 0.636, 0.1644], ["H", "2i", 0.3851, 0.0808, 0.7896], ["H", "2i", 0.4154, 0.564, 0.5932], ["H", "2i", 0.4448, 0.7981, 0.7097], ["N", "2i", 0.0638, 0.4891, 0.2677], ["N", "2i", 0.2101, 0.4768, 0.3294], ["Br", "2i", 0.2896, 0.2184, 0.0029], ["Cl", "2i", 0.2735, 0.8916, 0.3454]], "relaxed_in": "r²SCAN+rVV10", "starting_structure": "a measured one from the Crystallography Open Database"}, "values": {"host_band_gap_eV": 4.02, "stable_charges": [0, -1], "further_charges_may_be_stable": true, "transition_levels": [{"charges": "0/-1", "above_valence_band_eV": 2.19, "below_conduction_band_eV": 1.83}], "formation_energy_with_fermi_level_at_valence_band_top_eV": {"0": -0.2, "-1": 1.99}, "formation_energy_with_fermi_level_in_mid_gap_eV": -0.2, "growth_for_these_energies": {"chemical_potentials_from_elements_at_0_K_eV": {"S": 0.0, "Cl": -1.92}, "in_equilibrium_with": ["the phases into which the crystal would decompose, in its place", "elemental C", "N₂ gas at 1000 K and 1 bar", "elemental S", "solid CH₄ from the Materials Project", "solid NH₄Cl from the Materials Project"]}, "unpaired_electrons": {"0": 1, "-1": 0}, "capture_of_a_carrier": {"charge_before": -1, "captures": "hole", "zero_phonon_line_eV": 2.19, "relaxation_energy_eV": 0.13, "mean_phonon_energy_meV": 81, "huang_rhys_factor": null, "classical_barrier_to_nonradiative_capture_eV": null, "emission_peak_if_radiative_eV": 2.06, "emission_width_at_300_K_eV": 0.26}}, "ground_state": {"method": "r²SCAN+rVV10", "program": "our DFT code", "energy_above_hull_meV_per_atom": 283, "magnetic_order": "none"}, "notes_on_the_results": {"notes": ["Its formation energy is below zero at every Fermi level, so either the crystal takes up this defect in bulk, or a competing phase that would limit it isn't listed.", "Aligned by the mean electrostatic potential, HSE06's valence-band top lies 0.35 eV below r²SCAN+rVV10's, and its conduction-band bottom 0.36 eV above r²SCAN+rVV10's, whose gap is 3.30 eV with the supercell's settings. Unless it is said below, a deep level stays put while those edges move, so its depth changes by that edge's shift.", "It isn't known whether the defect can turn positive.", "At a charge of −1, it has 1 C at 1.72 Å, where Cl had 1 C at 1.74 Å. At a charge of 0, with one unpaired electron and 40% of the atoms' spin on one S, it has 1 C at 1.70 Å, where Cl had 1 C at 1.74 Å.", "By these energies the crystal can't form from Br₂, Cl₂, H₂ and N₂ at 1000 K and 1 bar (−1.08 eV for Br, −1.20 eV for Cl, −0.71 eV for H and −1.03 eV for N), so, of the growths that its competing phases allow, the one that needs the least of those gases is taken, whether or not it is the best. These energies put the crystal 283 meV per atom above its competing phases of other formulas, so it is taken as level with them, which narrows the chemical potentials' range or fixes them.", "Where a closed shell's last filled and first empty orbitals lay close in energy and were at least partly localised, our DFT code relaxed it in r²SCAN+rVV10 both without spin and as a triplet. For the charge of +1, where they lay 0.28 eV apart, the triplet was then relaxed in VASP too, and there it lies 0.32 eV lower than the closed shell once the spread carriers have moved with the band edges (0.03 eV higher before), and so takes its place. So the spin at +1 is unsure in r²SCAN+rVV10. No state with opposed spins and no net moment was sought.", "At a charge of −1 the defect can capture a hole from the valence-band top, which frees 2.19 eV. The atoms then move, by 1.7 amu^½ Å in mass-weighted distance, and give 0.13 eV to phonons, so the emission peaks at 2.06 eV. Of that relaxation, 0.02 eV is the correction for the cell's size, mostly for the ions' polarisation beyond it. The motion and its forces are only those within the cell. By the forces that set off that motion, the phonons' mean energy is 81 meV. That makes the band 0.25 eV wide at half its height in the cold, and 0.26 eV at 300 K. The classical barrier to capture and the Huang–Rhys factor are too sensitive to the small forces that were left on the initial structure to be given. Any error in HSE06's gap passes into these energies. Stiff modes rule the phonons' mean energy, and far softer ones the atoms' motion, so a Huang–Rhys factor made from that energy couldn't be trusted. In our tests in GaN, this method's emission peaks were 0.15 to 0.9 eV too low.", "This method gives each carrier all of its band edge's move from r²SCAN to HSE06, or none of it, though a carrier may really take a part. Carriers that several atoms near the defect share are given none, which may leave the calculated state too low at a charge of +1. Carriers in a wide orbital are given all of it, which raises the calculated state by 0.4 eV at a charge of +1, and may be too much. So the energy at a charge of +1 turns on that, and isn't settled.", "These numbers aren't settled, and are only for information. With the Fermi level at the valence-band top, the formation energy came out at 0.10 eV at a charge of +1.", "With the Fermi level less than 2.03 eV below the conduction-band bottom its energy is below zero, so it would form until it had pushed the Fermi level back. No growth is in equilibrium with so unstable a crystal. Its own atoms' chemical potentials are on average 0.28 eV higher than those that are used, and one element's may be many times that, which would shift the formation energies, but not the levels.", "Only the nearest neighbours are listed, so longer bonds may be left out. HSE06 often makes so wide a gap too narrow, by a few tenths of an eV or, in the widest, by over 2 eV, so levels may lie further from one edge or both than is given, and one just inside the true gap may be missed. The edges' error also passes into the formation energies of charged states, and of those with a shallow or localised carrier.", "The remaining notes are on the crystal's structure and ground state.", "Its volume ends 7% smaller than in the measured structure from which it began. The calculation leaves out thermal and zero-point expansion."]}, "run_times": {"this_property": ["Our DFT code, r²SCAN single point, 2 runs (78 atoms): 12 s (12 k-points) and 40 s (56 k-points) on 16 vCPUs (Intel Xeon).", "Our DFT code, r²SCAN single point with band energies, 4 runs (78 atoms): from 16 s (24 k-points, bands at 4 k-points) to 74 s (12 k-points, bands at 59 k-points) on 16 vCPUs (Intel Xeon), summing to 2.6 min.", "Our DFT code, HSE06 single point with band energies (78 atoms, 8 k-points, bands at 4 k-points): 5.5 min on 32 vCPUs (Intel Xeon).", "Our DFT code, r²SCAN DFPT Γ-point phonons, permittivity and Born charges with their ground state (78 atoms, 12 k-points, further k-points of its own for the field's response): 4.8 min on 16 vCPUs (Intel Xeon).", "pydefect, finite-size charge corrections, 11 runs: 2 to 5 s each on 4 vCPUs, summing to 37 s.", "Our DFT code, r²SCAN+rVV10 relaxation of a supercell's atoms, to compare its spins, 2 runs (156 atoms, 1 k-point): 2.2 min (4 steps) and 9.5 min (spin-polarised, 9 steps) on 4 vCPUs (Intel Xeon).", "Its runs, timed or not, include those on the perfect crystal, and any on an element, but not those behind its hull of competing phases."]}}